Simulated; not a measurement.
{"formula": "YW3B4", "space_group": "Pmm2", "property": "optical response and colour of a metal", "method": {"name": "r²SCAN", "program": "dft", "known_error": "In our tests on 21 metals, its reflectance near 633 nm missed the measured one by 4 percentage points in the median, but by 19 to 28 in copper, TiN and AuAl₂, and in an earlier test by 38 in VN."}, "notes": ["The spectrum is that of independent particles, without local fields or spin–orbit coupling. The free electrons' damping isn't calculated, but taken as 0.1 eV. The transitions between bands are smeared by 0.1 eV, and their lifetimes, which would smooth peaks and dips, are left out.", "A reflectance is a flat surface's at normal incidence, and the colour is that of its mirror reflection in daylight. They and ε are means over polarisations. The film is free-standing and has that mean ε, and the sunlight is AM1.5G. The sphere is far smaller than the wavelength, and a value for a range is a mean over photon energy.", "The lowest plasmon is taken as the first energy at which ε₁ rises through zero with an ε₂ under 2, or under 5 if that zero is sharp. The strongest peak of energy loss can lie far higher. Over 8 eV ε₁ often grazes zero, so the plasmon can be many eV wide, and another zero could have counted. Its energy hasn't been tested against measurement."], "values": {"unscreened_plasma_energy_of_free_electrons_eV": 3.12, "least_unscreened_plasma_energy_over_polarisations_eV": 2.55, "polarisation_of_plasmon_and_onset": "along b", "lowest_plasmon_eV": 21.58, "interband_onset_eV": null, "reflectance_percent": {"450 nm": 50, "550 nm": 56, "633 nm": 56, "650 nm": 55}, "permittivity_at_633_nm": {"ε1": 9.3, "ε2": 29}, "interband_ε2": {"0.5 eV": 59, "0.75 eV": 39, "1 eV": 26, "1.25 eV": 25, "1.5 eV": 27, "2 eV": 29, "3 eV": 16, "5 eV": 11}, "colour_CIELAB": {"L*": 79, "a*": -2, "b*": 5, "C*": 6}, "sunlight_absorbed_by_an_opaque_piece_percent": 45, "daylight_through_a_10_nm_film_percent": 17, "width_of_hyperbolic_range_eV": 0.0, "absorption_of_a_small_sphere_in_water_um2_per_um3": {"400 to 700 nm": 11, "700 to 1350 nm": 4.2}, "mean_interband_ε2_from_800_to_2500_nm": 33}, "structure": {"cell": {"a": 3.107, "b": 3.209, "c": 9.44}, "sites": [["Y", "1a", 0, 0, 0], ["W", "1b", 0, 0.5, 0.4984], ["W", "1c", 0.5, 0, 0.3131], ["W", "1d", 0.5, 0.5, 0.7514], ["B", "1a", 0, 0, 0.6887], ["B", "1b", 0, 0.5, 0.233], ["B", "1c", 0.5, 0, 0.5764], ["B", "1d", 0.5, 0.5, 0.1471]], "relaxed_in": "r²SCAN", "starting_structure": "a calculated one from the Materials Project"}, "ground_state": {"method": "r²SCAN", "program": "dft", "energy_above_hull_meV_per_atom": 94, "magnetic_order": "none"}, "notes_on_the_results": {"notes": ["The free electrons' plasma energy is 3.12 eV (3.1 along a, 3.6 along b and 2.6 along c). The plasmon is given for light polarised along b, where the crystal conducts best. That polarisation's ε₁ first rises through zero at 1.03 eV, but with an ε₂ of 26 that is too damped to count as a plasmon. The lowest zero that is sharp, or has little loss, is the plasmon at 21.58 eV.", "For light polarised along b, the ε₂ of the transitions between bands is already over 1 at 0.3 eV, the lowest energy that is looked at, so no onset is given. A clear window, in which it stays under 1 just above the plasmon, is looked for only where the plasmon lies under 5 eV.", "At 633 nm, depending on the polarisation, it reflects 54% along a, 57% along b and 57% along c, a contrast of 3 points.", "The absorption of a small sphere of it in water has no strong, clear peak between 0.5 and 5 eV, but rises to 41 μm² per μm³ by 5 eV. The sphere's plasmon needs ε₁ near −3.5 and a small ε₂.", "From 5.64 eV to 6.73 eV, ε₁ is negative for one polarisation and positive for another, and that is the widest of several such stretches. But to count as hyperbolic it has to be larger in size than ε₂ in both, and no such range is 0.05 eV wide. Within that stretch it comes nearest at 6.48 eV, where ε is −2.6 + 13i along a, −1.8 + 9.7i along b and 2.1 + 9.9i along c."]}, "run_times": {"this_property": ["r²SCAN single point with independent-particle optics (8 atoms, 600 k-points, 300-point k-mesh for the optics, 84 bands, k·p interpolation between the k-points): 68 s on 4 vCPUs (AMD EPYC)."]}}